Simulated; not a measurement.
{"formula": "YScGaGe", "space_group": "Amm2", "property": "plasma frequency and Fermi velocity", "method": {"name": "r²SCAN", "program": "The DFT code and BoltzTraP2 26.3.1", "known_error": "In our tests on 28 metals, its plasma frequencies missed the measured ones by 13% in the median and were mostly too high, most of all in the magnets Fe and FeSn, at 1.7 and 2.6 times the measured."}, "notes": ["BoltzTraP2 interpolated the bands from 540 irreducible k-points. The sums over the Fermi surface are at 300 K, without spin–orbit coupling. The plasma frequency is Drude's, unscreened. All electrons are taken to have one mean free path λ, which isn't calculated. Correlations that make electrons heavier are left out.", "These are the figures of the magnetic order that is given, and can change much with that order."], "caution": "The crystal's structure or ground state is in some doubt; see the notes after the results.", "values": {"plasma_frequency_eV": 2.56, "rms_fermi_velocity_1e5_m_per_s": 3.68, "resistivity_times_mean_free_path_1e-16_ohm_m2": 29.9, "lowest_plasma_frequency_eV": 1.16, "highest_plasma_frequency_eV": 4.01, "resistivity_times_mean_free_path_along_best_axis_1e-16_ohm_m2": 12.7, "resistivity_times_mean_free_path_along_worst_axis_1e-16_ohm_m2": 109}, "structure": {"cell": {"a": 3.903, "b": 4.187, "c": 10.476}, "sites": [["Y", "2a", 0, 0, 0], ["Sc", "2b", 0.5, 0, 0.2785], ["Ga", "2b", 0.5, 0, 0.563], ["Ge", "2a", 0, 0, 0.722]], "relaxed_in": "r²SCAN", "starting_structure": "a calculated one from the Alexandria database"}, "ground_state": {"method": "r²SCAN", "program": "dft", "energy_above_hull_meV_per_atom": 53, "magnetic_order": "antiferromagnetic"}, "notes_on_the_results": {"notes": ["The plasma frequency is 4.01 eV along a, 1.51 along b and 1.16 along c, with a root mean square of 2.56. On their own k-mesh, these sums have 0.40 states per eV and atom at the Fermi level.", "The resistivity times λ is 12.7 × 10⁻¹⁶ Ω m² along a, 79.8 along b and 109 along c, with a harmonic mean of 29.9.", "The remaining notes are on the crystal's structure and ground state.", "Only some starts reach its moments, and DFT often gives such a metal moments that the real one lacks, so this one's may not be real."]}, "run_times": {"this_property": ["r²SCAN single point with band energies, 5 runs (8 atoms, 1,248 k-points, spin-polarised): from 33 s (bands at 90 k-points) to 60 s (bands at 320 k-points) on 16 vCPUs (AMD EPYC), summing to 3.8 min.", "BoltzTraP2, band interpolation and Boltzmann transport, 3 runs (8 atoms, 12 bands): from 4 s (90 irreducible k-points) to 7 s (225 irreducible k-points) on 4 vCPUs (AMD EPYC), summing to 17 s.", "Together these used 62 vCPU-minutes."]}}